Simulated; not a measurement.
{"formula": "Nb2SiTe4", "space_group": "P-1", "property": "spin–orbit splittings at the band edges", "method": {"name": "r²SCAN with spin–orbit coupling", "program": "dft", "known_error": "In our tests on 11 semiconductors with no atom heavier than tellurium, r²SCAN's split-off energies were typically 5% under the measured ones (in Carrier and Wei, arXiv:cond-mat/0403409), while its gaps are usually too narrow, and its spin splittings have had only one test against measurement (Sakano et al., arXiv:1205.3005)."}, "notes": ["The bands, and so the gap, were made self-consistent with spin–orbit coupling, with no atom moved.", "The crystal has an inversion, which with time reversal keeps every level twofold, so no band's spins are split.", "Coordinates of k are in the reciprocal axes of the conventional cell."], "caution": "The crystal's structure or ground state is in some doubt; see the notes after the results.", "values": {"r²SCAN_gap_without_the_coupling_eV": 0.19, "r²SCAN_gap_with_the_coupling_eV": 0.18, "valence_top_at": "near k = (0.12, −0.48, 0)", "conduction_bottom_at": "near k = (−0.02, 0.06, 0.25)", "valence_spin_splitting_meV": 0, "valence_spin_splitting_coefficient_α_eV_Å": 0, "conduction_spin_splitting_meV": 0, "conduction_spin_splitting_coefficient_α_eV_Å": 0}, "measured": ["Measured on Nb2SiTe4 (monoclinic layered, P21/c): band gap 0.39 eV (77 K, scanning tunnelling spectroscopy)."], "structure": {"cell": {"a": 6.359, "b": 7.52, "c": 7.925, "alpha": 74.66, "beta": 89.99, "gamma": 82.35}, "sites": [["Nb", "2i", 0.1032, 1.0003, 0.3378], ["Nb", "2i", 0.3966, -0.0004, 0.838], ["Si", "1a", 0, 0, 0], ["Si", "1f", 0.5, 0, 0.5], ["Te", "2i", 0.1829, 0.2614, 0.543], ["Te", "2i", 0.2345, 0.2619, 0.0421], ["Te", "2i", 0.2653, 0.7382, 0.6733], ["Te", "2i", 0.3176, 0.7382, 0.1748]], "relaxed_in": "r²SCAN+rVV10", "starting_structure": "a calculated one from the Materials Project"}, "ground_state": {"method": "r²SCAN+rVV10", "program": "dft", "energy_above_hull_meV_per_atom": 0, "magnetic_order": "none"}, "notes_on_the_results": {"notes": ["Without the coupling, neither edge is a threefold level that lies clear of the other bands, so no split-off energy is given.", "The remaining notes are on the crystal's structure and ground state.", "In r²SCAN+rVV10, a gap as narrow as this crystal's is often half the real one, or less."]}, "run_times": {"this_property": ["r²SCAN single point, 2 runs (14 atoms): 18 s (36 k-points) and 82 s (120 k-points) on 4 vCPUs (Intel Xeon).", "r²SCAN single point with band energies, 3 runs (14 atoms, 72 k-points): from 30 s (bands at 45 k-points) to 58 s (bands at 39 k-points) on 4 vCPUs (Intel Xeon), summing to 2.3 min.", "r²SCAN+SOC single point with band energies (14 atoms, 48 k-points, with a search for the band edges over many further k-points): 35 s on 16 vCPUs (AMD EPYC).", "Together these used 25 vCPU-minutes."]}}